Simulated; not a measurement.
{"material": "amorphous B₅₂Si₂₂Al₁₆Zn₁₀ oxide", "nominal_atomic_percent": {"Al": 6.25, "B": 20.31, "O": 60.94, "Si": 8.59, "Zn": 3.91}, "how_its_cells_were_made": "The learned potential PET-MAD-S 1.6 cooled 6 melts of about 99 atoms (starting temperature 3400 to 4200 K) at 95 to 120 K/ps, with its pressure corrected to DFT's, to 45% of their starting temperature, and then to 300 K in a few ps. VASP, in r²SCAN+rVV10 without spin, then relaxed each glass's atoms and volume at 0 K. Springs kept the hot anions from pairing. So fast a quench leaves more disorder than a real glass has, and the composition may really crystallise or unmix.", "caution": "Some of these results are doubtful; see the notes after them.", "cell": "Number 6 of 6. One cell's values scatter about the glass's.", "atoms_in_the_cell": {"Al": 6, "B": 20, "O": 59, "Si": 8, "Zn": 4}, "structure": {"method": "A learned potential's quench, last relaxed in r²SCAN+rVV10 by our DFT code.", "cubic_cell_side_angstrom": 10.589, "positions_angstrom": {"Al": [[0.38, 4.51, 5.31], [6.43, 7.77, 3.53], [3.05, 6.47, 2.17], [0.86, 1.51, 0.88], [0.96, 0.26, 8.92], [3.25, 1.21, 2.34]], "B": [[2.89, 3.51, 2.02], [9.59, 1.59, 7.19], [7.05, 8.33, 5.98], [4.5, 3.65, 3.94], [6.37, 3.64, 5.4], [9.34, 7.15, 10.21], [3.11, 10.31, 0.23], [3.17, 7.99, 10.24], [9.22, 7.66, 4.72], [0.51, 7.54, 3.31], [4.98, 1.66, 5.9], [1.82, 3.96, 7.42], [6.84, 4.12, 9.35], [6.18, 2.07, 7.98], [8.35, 2.23, 5.19], [6.71, 0.15, 6.69], [10.25, 6.67, 6.61], [7.66, 0.74, 0.44], [6.13, 8.33, 0.86], [5.68, 5.66, 3.01]], "O": [[8.31, 10.56, 10.29], [9.67, 5.44, 6.21], [2.92, 4.77, 1.76], [10.16, 1.82, 1.95], [7.05, 4.32, 0.16], [0.64, 8.87, 3.65], [0.3, 1.82, 9.84], [0.56, 9.14, 8.84], [6.92, 6.17, 2.99], [6.49, 2.85, 9.06], [1.45, 6.84, 2.69], [10.54, 3.72, 3.86], [9.5, 2.8, 7.86], [3.25, 8.82, 4.25], [2.24, 2.47, 1.38], [7.89, 8.09, 4.68], [6.01, 7.93, 10.27], [8.32, 2.29, 3.81], [0.46, 6.72, 7.7], [6.99, 1.47, 1.24], [4.66, 6.58, 3.08], [5.95, 0.61, 5.67], [7.06, 7.27, 6.86], [2.51, 7.3, 9.24], [9.85, 7.79, 5.94], [2.96, 4.7, 7.21], [3.98, 0.3, 1.09], [1.6, 10.27, 5.67], [2.34, 0.74, 7.99], [3.47, 7.48, 0.84], [1.75, 0.14, 0.16], [5.16, 2.36, 7.15], [9.25, 1.48, 5.86], [6.33, 8.75, 2.05], [3.66, 1.27, 5.66], [6.91, 0.89, 7.84], [10.04, 0.47, 7.83], [5.49, 4.27, 2.94], [5.38, 2.8, 4.79], [3.72, 2.8, 3.0], [3.46, 9.32, 9.96], [3.85, 9.45, 6.74], [9.66, 4.14, 10.14], [6.28, 4.94, 5.47], [1.27, 3.93, 8.7], [5.72, 8.41, 5.09], [3.83, 6.86, 6.02], [3.69, 4.54, 4.61], [8.67, 4.01, 2.01], [1.55, 5.81, 5.25], [7.48, 2.99, 5.91], [1.14, 3.38, 6.4], [2.06, 0.37, 3.15], [9.81, 7.08, 3.65], [7.11, 5.15, 8.53], [8.64, 6.38, 0.54], [8.66, 7.86, 9.27], [0.11, 7.05, 10.26], [7.39, 9.55, 6.67]], "Si": [[10.47, 3.22, 9.09], [9.55, 2.92, 2.93], [3.04, 5.47, 5.76], [1.88, 9.74, 4.18], [4.12, 8.37, 5.56], [8.59, 4.78, 0.57], [2.86, 0.19, 6.59], [0.95, 7.59, 8.96]], "Zn": [[7.71, 5.43, 6.61], [6.89, 7.12, 8.78], [8.92, 9.63, 8.55], [6.71, 3.18, 1.94]]}}, "density": {"method": "The volume that VASP's r²SCAN+rVV10 gave after the learned potential's quench.", "known_error": "It was 4% from the measured density (root mean square) in 45 oxide glasses and dense films.", "g_per_cm3": 2.53}, "thermal_conductivity": {"method": "Calculated by the harmonic theory of Allen and Feldman, in r²SCAN+rVV10 without spin, by our plane-wave PAW DFT code. That relaxed the cell's atoms again at its volume, to 0.003 eV/Å, and found its force constants by perturbation theory, at 500 eV and Γ. They were interpolated to 4×4×4 wavevectors, with the long-ranged forces of the Born charges. A mode's diffusivity sums its couplings to the others by the heat flux, and we gave that sum's delta function a Gaussian's standard deviation of 1.7 meV, which is four spacings of the lower half of the modes. The modes have Bose–Einstein statistics, and the structure is frozen at every temperature. Anharmonicity, the long free paths of sound waves, any electrons' heat and a film's interfaces are left out.", "known_error": "It usually reads low, and it failed its check on films. For about 55 bulk oxide glasses at room temperature, it gave a median 0.8 of the measured value, and 0.65 to 1.1 for eight in ten. About a quarter of those were measured as diffusivities, which we multiplied by our own heat capacities. For 19 oxide and nitride films the median was 0.8 too, but that range was 0.5 to 1.6, and it predicted the changes between one laboratory's films no better than assuming none. In–Zn and In–Ga–Zn oxides read 0.45 to 0.75, and no oxide of Hf or Zr could be checked. Other temperatures are nearly unchecked, and the cold values can be much lower still, as Si₃N₄'s was at 100 K.", "at_300_k_w_per_m_k": 0.727, "along_x_y_and_z_at_300_k_w_per_m_k": [0.609, 0.802, 0.771], "by_temperature_w_per_m_k": {"100 K": 0.363, "150 K": 0.497, "200 K": 0.595, "250 K": 0.669, "300 K": 0.727, "400 K": 0.81, "500 K": 0.863, "600 K": 0.899}}, "dielectric_response": {"method": "Perturbation theory in r²SCAN+rVV10 by our DFT code, on a shifted 2×2×2 mesh, with the ions' part from the harmonic modes at Γ. One soft mode can dominate that part in a cell.", "known_error": "These weren't themselves checked against measurements. In 356 oxide cells both constants were a median 2% above those of a method in VASP, whose static constant erred by about 25% against measured oxides. That one was 1.6 to 1.8 times too high for five of nine films with much La or Zr, and only 0.4 to 0.6 of the four highest measured constants, those of Nb₂O₅, SrTa₂O₆, LaLuO₃ and a bismuth borate.", "electronic_dielectric_constant": 2.39, "static_dielectric_constant": 5.34, "mean_born_charges_e": {"Al": 2.78, "B": 2.15, "O": -1.59, "Si": 3.19, "Zn": 2.12}}, "notes_on_the_results": {"caution": ["In this cell, as last relaxed in r²SCAN+rVV10 by our DFT code, boron has only two neighbours within 2 Å at 2 of 20 sites. The learned potential's fast quench often leaves such atoms, which a real glass needn't have. In r²SCAN+rVV10, cells with them typically have a harmonic mode at 1,800 to 2,100 cm⁻¹, which cells without them lack."]}, "run_times": ["r²SCAN+rVV10 relaxation, perturbation theory with a field and Allen–Feldman sums in our DFT code (97 atoms): 347 s on 16 vCPUs (AMD EPYC)."]}